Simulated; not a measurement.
{"formula": "Rb2CuTaSe4", "space_group": "Fddd", "property": "point defect", "of": {"defect": "interstitial Se"}, "method": {"name": "r²SCAN+rVV10 supercell at one k-point, searched from several starting structures in PBEsol, corrected for its size, and set against HSE06's band edges", "program": "VASP 6.6.1, with our DFT code for the band edges and the permittivity, and pydefect 0.10.1 for the correction"}, "notes": ["Charges from +2 to −2 were calculated, in a supercell of 48 atoms whose images lie 11.0 Å apart. There, at one mean-value k-point, away from Γ, VASP relaxed 16 defect structures with PBEsol, and then, with r²SCAN+rVV10, the best at each charge that the defect held. A relaxation stops, often at its first step in the second functional, once it is predicted to gain under 4 meV more in the first or 8 meV in the second, and that gain is counted. One that runs out of steps may have up to 50 meV left. The size correction (after Kumagai and Oba) uses a static permittivity of 6.3 to 7.5 by axis.", "The remaining notes are on the crystal's structure and ground state.", "r²SCAN+rVV10 puts Cu's and Ag's filled d levels too high, so such a compound's gap is typically 0.6 to 1.1 eV too narrow, and can close."], "caution": "Some of these results are doubtful; see the notes after them.", "structure": {"origin_choice": 2, "cell": {"a": 5.737, "b": 13.816, "c": 24.436}, "sites": [["Rb", "16g", 0.125, 0.125, 0.4457], ["Cu", "8a", 0.125, 0.125, 0.125], ["Ta", "8b", 0.125, 0.125, 0.625], ["Se", "32h", 0.1198, 0.2747, 0.9314]], "relaxed_in": "r²SCAN+rVV10", "starting_structure": "a measured one from the Crystallography Open Database"}, "values": {"host_band_gap_eV": 2.91, "stable_charges": [1, 0, -1, -2], "transition_levels": [{"charges": "+1/0", "above_valence_band_eV": 0.33, "below_conduction_band_eV": 2.58}, {"charges": "0/-1", "above_valence_band_eV": 2.33, "below_conduction_band_eV": 0.58}, {"charges": "-1/-2", "above_valence_band_eV": 2.86, "below_conduction_band_eV": 0.05}], "formation_energy_with_fermi_level_at_valence_band_top_eV": {"+2": 0.81, "+1": 0.68, "0": 1.01, "-1": 3.34, "-2": 6.2}, "formation_energy_with_fermi_level_in_mid_gap_eV": 1.01, "growth_for_these_energies": {"favours_the_defect": "most", "chemical_potentials_from_elements_at_0_K_eV": {"Se": 0.0}, "in_equilibrium_with": ["elemental Se"]}, "opposite_growth": {"chemical_potentials_from_elements_at_0_K_eV": {"Se": -1.08}, "in_equilibrium_with": ["elemental Cu", "solid Rb₃TaSe₄ (structure by analogy)", "solid RbTa₂Se₄ from our own calculations"], "adds_to_formation_energy_eV": 1.08}, "unpaired_electrons": {"+1": 1, "0": 0, "-1": 1, "-2": 0}, "capture_of_a_carrier": {"charge_before": -1, "captures": "hole", "zero_phonon_line_eV": 2.33, "relaxation_energy_eV": 0.82, "mean_phonon_energy_meV": 20, "huang_rhys_factor": 42.0, "classical_barrier_to_nonradiative_capture_eV": 0.69, "emission_peak_if_radiative_eV": 1.51, "emission_width_at_300_K_eV": 0.5}}, "ground_state": {"method": "r²SCAN+rVV10", "program": "our DFT code", "energy_above_hull_meV_per_atom": 0, "magnetic_order": "none"}, "notes_on_the_results": {"notes": ["Aligned by the mean electrostatic potential, HSE06's valence-band top lies 0.42 eV below r²SCAN+rVV10's, and its conduction-band bottom 0.24 eV above r²SCAN+rVV10's, whose gap is 2.24 eV with the supercell's settings. These values leave out spin–orbit coupling, which narrows the ground state's gap by 0.04 eV. Unless it is said below, a deep level stays put while those edges move, so its depth changes by that edge's shift.", "At a charge of −2, it has 1 Ta at 2.50 Å, 1 Cu at 2.84 Å and 2 Rb at 3.11 to 3.20 Å, and one Se atom has moved 1.0 Å away from it. At a charge of −1, with one unpaired electron and 77% of the atoms' spin on two Se, it has 1 Cu at 2.40 Å, 1 Ta at 2.57 Å, 1 Se at 2.71 Å and 1 Rb at 3.27 Å, and one Se atom has moved 1.0 Å away from it. At a charge of 0, it has 1 Se at 2.36 Å, 1 Cu at 2.40 Å and 1 Ta at 2.69 Å, and one Se atom has moved 0.9 Å away from it. At a charge of +1, with one unpaired electron and 67% of the atoms' spin on three Se and one Cu, it has 1 Se at 2.34 Å, 1 Cu at 2.43 Å and 1 Ta at 2.75 Å.", "At a charge of +2 it or the atoms near it can rearrange, but the best such structure that was found misses being stable by 0.13 eV where it comes nearest: it has 3 Se at 2.51 to 2.83 Å and 1 Cu at 2.66 Å.", "At a charge of −1 the defect can capture a hole from the valence-band top, which frees 2.33 eV. The atoms then move, by 8.7 amu^½ Å in mass-weighted distance, and give 0.82 eV to phonons, so the emission peaks at 1.51 eV. Of that relaxation, 0.12 eV is the correction for the cell's size, mostly for the ions' polarisation beyond it. The motion and its forces are only those within the cell. By the forces that set off that motion, the phonons' mean energy is 20 meV, and so the Huang–Rhys factor is 42. That makes the band 0.30 eV wide at half its height in the cold, and 0.50 eV at 300 K. The two states' parabolas cross 0.69 eV up, which is the classical barrier to capture without light. Any error in HSE06's gap passes into these energies. Stiff modes rule the phonons' mean energy, so the Huang–Rhys factor is a lower bound. In our tests in GaN, this method's emission peaks were 0.15 to 0.9 eV too low.", "That near the conduction-band bottom, and at so high a charge, (−1/−2) may not lie in the gap at all, given the error of the correction for the cell's size.", "The level (+1/0) lies inside r²SCAN's own valence band, and would leave the gap if it moved with that edge to HSE06's. The level (−1/−2) lies inside r²SCAN's own conduction band, and would leave the gap if it moved with that edge to HSE06's. Each charge's spin was chosen at a k-point that splits degenerate levels, and in PBEsol unless another came close there, so a higher one may be the true one. Only its likeliest places were calculated, so a lower one may have been missed. Only the nearest neighbours are listed, so longer bonds may be left out. HSE06 often makes so wide a gap too narrow, by a few tenths of an eV or, in the widest, by over 2 eV, so levels may lie further from one edge or both than is given, and one just inside the true gap may be missed. The edges' error also passes into the formation energies of charged states, and of those with a shallow or localised carrier."], "on_the_method": {"known_error": "This sort of defect wasn't checked systematically, but donors' levels deeper than 0.1 eV were 0.4 eV from measured ones on average, and anion vacancies' 0.6 eV; formation energies were 0.5 eV off for Schottky and Frenkel pairs, nearly all in halides, and a like calculation of neutral oxygen vacancies was 0.8 eV off."}}, "run_times": {"this_property": ["Our DFT code, r²SCAN single point, 2 runs (16 atoms): 17 s (20 k-points) and 29 s (80 k-points) on 4 vCPUs (AMD EPYC).", "Our DFT code, r²SCAN single point with band energies, 2 runs (16 atoms, 20 k-points): 12 s (bands at 27 k-points) and 17 s (bands at 64 k-points) on 16 vCPUs (AMD EPYC).", "Our DFT code, HSE06 single point with band energies (16 atoms, 24 k-points, bands at 4 k-points): 3.4 min on 16 vCPUs (Intel Xeon).", "Our DFT code, r²SCAN single point with band energies (16 atoms, 75 k-points, bands at 4 k-points): 32 s on 4 vCPUs (Intel Xeon).", "Our DFT code, r²SCAN DFPT Γ-point phonons, permittivity and Born charges with their ground state (16 atoms, 40 k-points, further k-points of its own for the field's response): 76 s on 16 vCPUs (Intel Xeon).", "pydefect, finite-size charge corrections, 26 runs: 2 to 4 s each on 4 vCPUs, summing to 68 s.", "Its runs, timed or not, include those on the perfect crystal, and any on an element, but not those behind its hull of competing phases."]}}